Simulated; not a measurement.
{"formula": "Rb3Sc3TiSe8", "space_group": "R-3m", "property": "orbital make-up of the electronic states", "method": {"name": "r²SCAN+rVV10, with Löwdin's projections of the states", "program": "our DFT code", "known_error": "In our tests on 61 crystals, our DFT code and VASP agreed within 0.05 eV on a centre and 1 point on a share nine times in ten, but another choice of orbitals often changes a share by 10 to 60% of itself, and typically moves a centre by 0.1 eV, or by 0.3 for an early metal's d and 0.7 for a metal's p."}, "notes": ["Our DFT code projects the states on free atoms' orbitals, made orthogonal by Löwdin's method, and our own script averages over energy, so counts and shares are approximate.", "A shell's centre is the mean energy of the middle 80% of its filled states, over all its element's atoms, and its marks are the means around their 10% and 90% points. Its count includes its share of the bonds, so a formally empty shell has one too.", "Energies are from the valence-band top, and states are counted down to −17 eV. A shell may have gaps between its marks, so its centre is a mean and needn't be a level. Weight in a distant band can pull a mark far out, and the centre too.", "The shares of the highest filled and the lowest empty state are means over any states that are degenerate with them. Those within 0.3 eV can differ, since a flatter band nearby can outweigh that state.", "The rest of the states lies in shells that aren't named, such as most elements' outer s, or in no orbital, as between the atoms. Most metals' empty p shells aren't projected on, so their neighbours' counts and shares take in part of that weight.", "The d shell of Sc is wide enough to take in part of the neighbours' states, so its weight in the filled states can be too high.", "These states are calculated without spin–orbit coupling, which would split Rb 4p and Se 4p."], "caution": "The crystal's structure or ground state is in some doubt; see the notes after the results.", "structure": {"cell": {"a": 7.763, "c": 24.044}, "sites": [["Rb", "9d", 0.5, 0, 0.5], ["Sc", "9e", 0.5, 0, 0], ["Ti", "3a", 0, 0, 0], ["Se", "6c", 0, 0, 0.2708], ["Se", "18h", 0.1609, 0.8391, 0.0609]], "relaxed_in": "r²SCAN+rVV10", "starting_structure": "a calculated one from the Alexandria database"}, "values": {"filled_shells": {"Rb 4p": {"electrons_per_atom": 6.0, "centre_eV": -11.16, "lower_mark_eV": -11.8, "upper_mark_eV": -10.9}, "Sc 3d": {"electrons_per_atom": 1.6, "centre_eV": null, "lower_mark_eV": null, "upper_mark_eV": -1.3}, "Ti 3d": {"electrons_per_atom": 2.5, "centre_eV": -2.58, "lower_mark_eV": null, "upper_mark_eV": -1.6}, "Se 4p": {"electrons_per_atom": 4.9, "centre_eV": -2.2, "lower_mark_eV": -3.6, "upper_mark_eV": -0.9}}, "shares_within_0.3_eV_of_the_valence_band_top_percent": {"Se 4p": 93, "Sc 3d": 3, "Ti 3d": 2, "the rest": 2}, "shares_within_0.3_eV_of_the_conduction_band_bottom_percent": {"Ti 3d": 76, "Se 4p": 11, "Sc 3d": 9, "the rest": 4}, "shares_of_the_highest_filled_state_percent": {"Se 4p": 99, "the rest": 1}, "shares_of_the_lowest_empty_state_percent": {"Ti 3d": 69, "Sc 3d": 17, "Se 4p": 7, "the rest": 6}}, "ground_state": {"method": "r²SCAN+rVV10", "program": "our DFT code", "energy_above_hull_meV_per_atom": 11, "magnetic_order": "none"}, "notes_on_the_results": {"notes": ["Part of Sc 3d lies far down, among the s bands, which pull its lower mark down to −8.4 eV, and can pull its centre too, which comes out at −2.43 eV, so neither is given as a value.", "Part of Ti 3d lies far down, among the s bands, which pull its lower mark down to −6.0 eV, so that isn't given as a value.", "The highest energy at which Rb 4p holds most of the states is −10.74 eV, and the next band begins 6.50 eV above that.", "The remaining notes are on the crystal's structure and ground state.", "At its size, the gap in r²SCAN+rVV10 is typically 20 to 40% too narrow, by our tests, and can be under half the real one."]}, "run_times": {"this_property": ["Our DFT code, r²SCAN+rVV10 single point with density of states (15 atoms, 5×5×5 k-mesh, 9×9×9 k-mesh for the density of states): 75 s on 16 vCPUs (Intel Xeon)."]}}